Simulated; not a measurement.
{"formula": "Sc2Ir5GeB2", "space_group": "P4/mbm", "property": "optical response and colour of a metal", "method": {"name": "r²SCAN", "program": "dft", "known_error": "In our tests on 21 metals, its reflectance near 633 nm missed the measured one by 4 percentage points in the median, but by 19 to 28 in copper, TiN and AuAl₂, and in an earlier test by 38 in VN."}, "notes": ["The spectrum is that of independent particles, without local fields or spin–orbit coupling. The free electrons' damping isn't calculated, but taken as 0.1 eV. The transitions between bands are smeared by 0.1 eV, and their lifetimes, which would smooth peaks and dips, are left out.", "A reflectance is a flat surface's at normal incidence, and the colour is that of its mirror reflection in daylight. They and ε are means over polarisations. The film is free-standing and has that mean ε, and the sunlight is AM1.5G. The sphere is far smaller than the wavelength, and a value for a range is a mean over photon energy. The dip is the lowest clear local minimum from 390 to 750 nm, and its place is only rough.", "The lowest plasmon is taken as the first energy at which ε₁ rises through zero with an ε₂ under 2, or under 5 if that zero is sharp. The strongest peak of energy loss can lie far higher. Over 8 eV ε₁ often grazes zero, so the plasmon can be many eV wide, and another zero could have counted. Its energy hasn't been tested against measurement."], "values": {"unscreened_plasma_energy_of_free_electrons_eV": 3.37, "least_unscreened_plasma_energy_over_polarisations_eV": 2.04, "polarisation_of_plasmon_and_onset": "along c", "lowest_plasmon_eV": 21.82, "interband_onset_eV": null, "reflectance_percent": {"450 nm": 50, "550 nm": 50, "633 nm": 45, "650 nm": 44}, "permittivity_at_633_nm": {"ε1": 15, "ε2": 16}, "dip_in_reflectance": {"wavelength_nm": 670, "reflectance_percent": 44}, "interband_ε2": {"0.5 eV": 27, "0.75 eV": 22, "1 eV": 21, "1.25 eV": 15, "1.5 eV": 18, "2 eV": 17, "3 eV": 17, "5 eV": 13}, "colour_CIELAB": {"L*": 75, "a*": -2, "b*": -1, "C*": 2}, "sunlight_absorbed_by_an_opaque_piece_percent": 49, "daylight_through_a_10_nm_film_percent": 21, "width_of_hyperbolic_range_eV": 0.0, "absorption_of_a_small_sphere_in_water_um2_per_um3": {"400 to 700 nm": 10, "700 to 1350 nm": 5.1}, "mean_interband_ε2_from_800_to_2500_nm": 20}, "structure": {"cell": {"a": 9.23, "c": 3.145}, "sites": [["Sc", "4g", 0.1753, 0.6753, 0], ["Ir", "2c", 0, 0.5, 0.5], ["Ir", "8j", 0.0711, 0.2156, 0.5], ["Ge", "2a", 0, 0, 0], ["B", "4g", 0.3763, 0.8763, 0]], "relaxed_in": "r²SCAN", "starting_structure": "a calculated one from the Materials Project"}, "ground_state": {"method": "r²SCAN", "program": "dft", "energy_above_hull_meV_per_atom": 0, "magnetic_order": "none"}, "notes_on_the_results": {"notes": ["The free electrons' plasma energy is 3.37 eV (2.0 across c and 5.1 along c). The plasmon is given for light polarised along c, where the crystal conducts best. That polarisation's ε₁ first rises through zero at 1.58 eV, but with an ε₂ of 12 that is too damped to count as a plasmon. The lowest zero that is sharp, or has little loss, is the plasmon at 21.82 eV.", "Up to 8 eV, the mean ε₂ of the transitions between bands has local peaks of 21 at 2.2 eV and 17 at 3.8 eV. For light polarised along c, the ε₂ of the transitions between bands is already over 1 at 0.3 eV, the lowest energy that is looked at, so no onset is given. A clear window, in which it stays under 1 just above the plasmon, is looked for only where the plasmon lies under 5 eV.", "At 633 nm, by axis, ε is 16 + 20i across c and 11 + 9.6i along c. Depending on the polarisation, it reflects 49% across c and 37% along c, a contrast of 12 points.", "Between 0.5 and 5 eV, a small sphere of it in water absorbs with its most prominent peak at 1.68 eV, where its cross-section for each volume is 7.6 μm² per μm³ and ε is 1.9 + 11i for the polarisation that absorbs most. By 5 eV that cross-section has risen further, to 37. The sphere's plasmon needs ε₁ near −3.5 and a small ε₂.", "From 0.38 eV to 1.57 eV, ε₁ is negative for one polarisation and positive for another, and that is the widest of several such stretches. But to count as hyperbolic it has to be larger in size than ε₂ in both, and no such range is 0.05 eV wide. Within that stretch it comes nearest at 1.16 eV, where ε is 19 + 16i across c and −17 + 19i along c."]}, "run_times": {"this_property": ["r²SCAN single point with independent-particle optics (20 atoms, 224 k-points, 112-point k-mesh for the optics, 286 bands, k·p interpolation between the k-points): 3.3 min on 4 vCPUs (AMD EPYC)."]}}